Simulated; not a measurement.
{"formula": "SrEu2(AsO4)2", "space_group": "R-3m", "property": "magnetic ordering temperature, exchange couplings and magnons", "method": {"name": "r²SCAN+U (U = 5.4 eV on Eu) linear response, with a classical Monte Carlo", "program": "The DFT code and UppASD 6.0.2", "known_error": "It gave 0.5 to 2.9 times the measured one, and came within a quarter for none."}, "notes": ["These values belong to the calculated collinear order, which may well not be the real one, and another order would have others.", "The spins are turned slightly, with all the electrons free to relax, and the energy is mapped on E = −Σ J e·e over pairs of unit vectors, so a positive J favours parallel spins.", "The Curie–Weiss temperature is much rougher than an ordering temperature, and can have the wrong sign where couplings compete.", "A coupling's neighbours are the number of such pairs that an atom of its first site has, on average.", "With the same couplings, quantum spins S would have mean-field and Curie–Weiss temperatures (S + 1)/S times as large as these classical ones.", "The model leaves out the spins' dipolar energy, which matters where they order at a few kelvin.", "With a U the couplings and magnons may still be too strong. Classical spins order too low, which can hide that in the temperature.", "The remaining notes are on the crystal's structure and ground state.", "r²SCAN can make the volume of a compound of divalent Eu 5% too small.", "r²SCAN puts europium's filled 4f states too high, so the real gap may be much wider than r²SCAN's.", "r²SCAN can choose the wrong magnetic order, or give one to a crystal that really has none."], "caution": "The crystal's structure or ground state is in some doubt; see the notes after the results.", "structure": {"cell": {"a": 5.581, "c": 20.019}, "sites": [["Sr", "3a", 0, 0, 0], ["Eu", "6c", 0, 0, 0.2023], ["As", "6c", 0, 0, 0.4061], ["O", "6c", 0, 0, 0.3222], ["O", "18h", 0.1652, 0.8348, 0.5656]], "relaxed_in": "r²SCAN", "starting_structure": "a calculated one, made by putting other elements into a structure from the Materials Project or the Crystallography Open Database and relaxing it with the learned potential PET-OMat"}, "values": {"curie_temperature_K": 13, "mean_field_temperature_K": 25, "curie_weiss_temperature_K": 25, "model_keeps_the_order": true, "magnon_bandwidth_meV": 3.4, "spin_wave_stiffness_meV_Å2": 3.1, "exchange_stiffness_pJ_per_m": 0.1, "mean_spins_with_what_they_induce_μB": {"Eu": 7.0}, "chief_couplings": [{"pair": "Eu–Eu", "distance_Å": 3.52, "neighbours": 3, "J_meV": 1.91}, {"pair": "Eu–Eu", "distance_Å": 5.58, "neighbours": 6, "J_meV": 0.07}, {"pair": "Eu–Eu", "distance_Å": 7.41, "neighbours": 6, "J_meV": 0.02}]}, "ground_state": {"method": "r²SCAN", "program": "dft", "energy_above_hull_meV_per_atom": 52, "magnetic_order": "ferromagnetic", "kind_of_order_is_decided_in_this_method": false}, "notes_on_the_results": {"notes": ["Europium's couplings are weak, so they can be sensitive to the PAW data, to the U, and to the orbitals on which that acts, which here are orthogonalised pseudo-atomic ones.", "In this calculation it is an insulator.", "All of one atom's couplings add up to: Eu +6.34 meV. The model fades them out between 7 and 14 Å, and each sum is of the faded ones, though the chief couplings are given whole.", "In the model this order is stable against every small turn, so no spiral, canting or other order lies lower.", "The magnons are from linear spin-wave theory without anisotropy. Their stiffness is the geometric mean of three principal values that run from 1.00 to 5.4 meV Å².", "The response is on a k-mesh of 128 points, with a smearing of 0.05 eV.", "The remaining notes are on the crystal's structure and ground state.", "Going by its formulas, the lowest mixture of competing phases holds more trivalent Eu than the crystal does. r²SCAN binds that ion too weakly, and so puts the crystal too low against that mixture.", "The magnetic order is undecided, since the lowest states are too close to rank with confidence.", "The gap depends on the order: in r²SCAN and on the same k-points, another state, with opposed spins and no net moment, has a gap that is 0.11 eV wider."]}, "run_times": {"this_property": ["r²SCAN+U single point (13 atoms, 108 k-points, spin-polarised, light settings): 8 s on 4 vCPUs (Intel Xeon).", "r²SCAN+U single point with exchange couplings (13 atoms, 128 k-points, spin-polarised): 3.1 min on 16 vCPUs (Intel Xeon).", "UppASD, classical Heisenberg Monte Carlo temperature scan with the model's ground state and spin waves (2 spins and 128 couplings per cell, supercells of some thousands of spins): 76 s on 2 vCPUs (Intel Xeon).", "Together these used 53 vCPU-minutes."]}}